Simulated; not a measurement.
{"formula": "Hf4ZnC2As", "space_group": "P-6m2", "property": "relaxed structure and formation energy", "method": {"name": "r²SCAN", "program": "dft", "known_error": "On alloys and other crystals with few anions or none in our tests, it missed measured formation enthalpies by 0.05 eV per atom and volumes by 1.5% on average. Its competing phases and elements may have used any of our builds. Put on one zero, their energies agreed within 0.13 meV per atom in nine of ten, but about one magnetic run in fifty ended in another state."}, "notes": ["A learned potential took the relaxation's first steps, and DFT finished it. No distortion of lower symmetry was looked for, except any that an order of spins or orbitals brings, so the crystal may be unstable against one.", "The values with spin–orbit coupling rest on a further run, with no atom moved. All the others leave it out.", "The hull is built from a list of measured and predicted phases of these elements, in the same method. Most of those were relaxed by a learned potential and then loosely by DFT, which in a few left the potential's cell as it was.", "In our tests the cohesive energies of 22 transition metals missed by 0.4 eV per atom on average, and a compound carries its elements' errors in proportion.", "The states at the Fermi level are averaged over about 0.1 eV.", "A label such as Hf1 counts that element's sites, in the structure's order.", "Our list of phases has no other structure of this formula, so none was compared."], "values": {"formation_energy_eV_per_atom": -0.836, "energy_above_hull_meV_per_atom": 99, "cohesive_energy_eV_per_atom": 6.46, "band_gap_eV": 0.0, "states_at_fermi_level_per_eV_per_atom": 0.52, "unenhanced_sommerfeld_coefficient_mJ_per_K2_per_mol_of_atoms": 1.22, "density_g_per_cm3": 11.36, "volume_Å3_per_atom": 16.05, "magnetic_order": "none", "formation_energy_with_spin_orbit_eV_per_atom": -0.837, "band_gap_with_spin_orbit_eV": 0.0, "states_at_fermi_level_with_spin_orbit_per_eV_per_atom": 0.52, "dimensions_of_bonding": 3, "is_polar": false, "nearest_neighbours_Å": {"Hf–C": 2.3, "Hf–As": 2.72, "Hf–Zn": 2.94}, "neighbours": {"Hf1": "3 C at 2.30 Å, 3 As at 2.72 Å and 9 Hf (3 at 3.15 and 6 at 3.35 Å) [HfC₃As₃ octahedron, angles 76 to 95°]", "Hf2": "3 C at 2.30 Å, 3 Zn at 2.94 Å and 9 Hf (3 at 3.15 and 6 at 3.35 Å)", "Zn": "6 Hf at 2.94 Å", "C": "6 Hf at 2.30 Å", "As": "6 Hf at 2.72 Å"}, "shortest_distances_of_other_pairs_Å": {"Zn–Zn": 3.35}, "lowest_mixture_of_other_formulas": [{"formula": "Hf6C4As", "space_group": "Cmcm", "share_of_atoms": 0.688, "formation_energy_eV_per_atom": -1.072, "structure_is_by_analogy": true}, {"formula": "HfZn2", "space_group": "Fd-3m", "share_of_atoms": 0.188, "formation_energy_eV_per_atom": -0.288, "structure_is_from": "the Materials Project"}, {"formula": "HfAs", "space_group": "P6_3/mmc", "share_of_atoms": 0.125, "formation_energy_eV_per_atom": -1.151, "structure_is_from": "the Materials Project"}], "energy_above_that_mixture_meV_per_atom": 99}, "structure": {"cell": {"a": 3.347, "c": 13.235}, "sites": [["Hf", "2g", 0, 0, 0.3554], ["Hf", "2h", "1/3", "2/3", 0.1673], ["Zn", "1a", 0, 0, 0], ["C", "2i", "2/3", "1/3", 0.2616], ["As", "1d", "1/3", "2/3", 0.5]], "relaxed_in": "r²SCAN", "before_relaxation": {"source": "a calculated one from the Open Quantum Materials Database", "space_group": "P-6m2", "cell": {"a": 3.342, "c": 13.401}, "sites": [["Hf", "2g", 0, 0, 0.3533], ["Hf", "2h", "1/3", "2/3", 0.1678], ["Zn", "1a", 0, 0, 0], ["C", "2i", "2/3", "1/3", 0.2601], ["As", "1d", "1/3", "2/3", 0.5]]}}, "notes_on_the_results": {"notes": ["Through its 3 C and 3 As, Hf1 shares a face with 1 Hf, edges with 9 Hf, and corners with 9 Hf (Hf–C/As–Hf 138 to 180°). Through its 3 C, Hf2 shares edges with 3 Hf, and corners with 9 Hf (Hf–C–Hf 93 to 180°). That count leaves out Zn.", "The formation energy is relative to hcp Hf, hcp Zn, graphite and black As (not its usual form).", "No lower state came from starting with parallel spins."]}, "run_times": {"relaxation_and_ground_state": ["The learned potential PET-MAD, first guess at the structure, which DFT may not use (8 atoms): 13 s on 4 vCPUs (AMD EPYC).", "r²SCAN single point, 5 runs (8 atoms): from 15 s (363 k-points, light settings) to 33 s (98 k-points, spin-polarised) on 4 vCPUs (AMD EPYC), summing to 1.9 min.", "r²SCAN relaxation (8 atoms, 363 k-points, 5 steps): 19 s on 4 vCPUs (AMD EPYC).", "r²SCAN relaxation (8 atoms, 900 k-points, 5 steps): 18 s on 16 vCPUs (AMD EPYC).", "r²SCAN single point with band energies (8 atoms, 432 k-points, bands at 150 k-points): 45 s on 4 vCPUs (AMD EPYC).", "r²SCAN single point with density of states (8 atoms, 243 k-points, 1,944-point k-mesh for the density of states): 36 s on 4 vCPUs (AMD EPYC).", "r²SCAN+SOC single point with density of states (8 atoms, 243 k-points, 1,944-point k-mesh for the density of states): 26 s on 16 vCPUs (AMD EPYC).", "Together these used 27 vCPU-minutes."]}}